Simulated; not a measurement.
{"formula": "In2Te3", "space_group": "Imm2", "property": "relaxed structure and ground state", "method": {"name": "LAK", "program": "VASP 6.6.1", "in_general": "The crystal is relaxed with density functional theory in VASP, a plane-wave PAW code, using LAK, a meta-GGA functional, with spin. DFT starts from a learned potential's guess (PET-MAD or PET-OMat) where that lies near the starting structure, and from the starting structure too where the guess goes far. A few collinear magnetic orders are tried wherever a moment survives, and the relaxation keeps the starting symmetry unless such an order lowers it. All this is at 0 K, for perfectly ordered crystals, without zero-point energy, spin–orbit coupling, a Hubbard U or long-range dispersion forces. VASP gives the energies, forces and stresses, and our own optimiser moves the atoms and the cell, with the stress corrected for the finite cutoff.", "caveats": ["Spin–orbit coupling, which is left out, may narrow or close this gap. In our tests on 257 tellurides, pooled over methods from PBE and r²SCAN to hybrids and G₀W₀, it took 0.2 eV off the gap in the median, and up to 0.6.", "The real crystal is zinc blende with a third of its In sites empty, at random or in a large superstructure. This is a small ordered model of it, in Imm2."]}, "values": {"volume_Å3_per_atom": 39.76, "density_g_per_cm3": 5.12, "formation_energy_eV_per_atom": -0.489, "band_gap_eV": 0.57, "least_direct_gap_eV": 0.63, "magnetic_order": "none"}, "structure": {"cell": {"a": 4.514, "b": 13.59, "c": 6.481}, "sites": [["In", "4d", 0, 0.1598, 0], ["Te", "2a", 0, 0, 0.2687], ["Te", "4d", 0, 0.3458, 0.2169]], "relaxed_in": "LAK", "starting_structure": "a calculated one from the Materials Project", "before_relaxation": {"space_group": "Imm2", "cell": {"a": 4.474, "b": 13.414, "c": 6.449}, "sites": [["In", "4d", 0, 0.1613, 0], ["Te", "2a", 0, 0, 0.2669], ["Te", "4d", 0, 0.3476, 0.2166]]}}, "notes_on_the_results": {"notes": ["Relaxed In₂Te₃: space group Imm2, 5 atoms in the primitive cell, 39.76 Å³ per atom, 5.12 g/cm³", "Neighbours: In has 4 Te (1 at 2.78, 1 at 2.89 and 2 at 2.91 Å) [InTe₄ tetrahedron, angles 102 to 112°]. Te1 has 2 In at 2.78 Å (103° apart). Te2 has 3 In (1 at 2.89 and 2 at 2.91 Å).", "Formation energy: −0.489 eV per atom, from tetragonal In (space group I4/mmm) and trigonal Te (space group P3_121).", "Magnetism: no moments survive from a start with parallel spins.", "Band gap (LAK): 0.57 eV, indirect, from the zone-boundary point k = (0, 1, 0) to Γ. The least direct gap is 0.63 eV, at Γ. Spin–orbit coupling, which is left out, may narrow or close this gap. In our tests on 257 tellurides, pooled over methods from PBE and r²SCAN to hybrids and G₀W₀, it took 0.2 eV off the gap in the median, and up to 0.6. Here k is in the reciprocal axes of the conventional cell."]}, "run_times": {"this_calculation": ["The learned potential PET-MAD, first guess at the structure, which DFT may not use (5 atoms): 16 s on 4 vCPUs (AMD EPYC).", "VASP, LAK single point (5 atoms, 24 k-points, spin-polarised, light settings): 78 s on 4 vCPUs (AMD EPYC).", "The learned potential PET-OMat, finite-difference Hessian to precondition DFT's relaxation, 2 runs (5 atoms): 10 to 13 s each on 4 vCPUs (AMD EPYC).", "VASP, LAK relaxation (5 atoms, 48 k-points, 5 steps): 5.8 min on 4 vCPUs (AMD EPYC).", "VASP, LAK relaxation (5 atoms, 120 k-points, 3 steps): 2.5 min on 16 vCPUs (AMD EPYC).", "VASP, LAK single point with band energies (5 atoms, 120 k-points, bands at 163 k-points): 9.2 min on 4 vCPUs (Intel Xeon).", "Together these used 1.8 vCPU-hours."]}}